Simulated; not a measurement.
{"formula": "Fe3Sn2", "space_group": "R-3m", "property": "sound speeds, the Debye temperature, and rough estimates of the thermal conductivity", "method": {"name": "Christoffel's equation for sound, starting from the crystal as relaxed in r²SCAN", "program": "VASP 6.6.1", "in_general": "The elastic constants, from strained cells in the ground state's own method, give the speeds and the Debye temperature. Cahill's model gives the conductivity of a glass, and Slack's formula a rough one for the crystal, with no scattering calculated and the anharmonicity guessed from Poisson's ratio. In our test on 51 measured crystals, with r²SCAN's elastic constants, Slack's was typically off by a factor of 2.6, either way. The ground state's own program gives the stresses. Our own scripts fit the elastic constants to them, and apply the published formulas."}, "values": {"longitudinal_sound_speed_of_a_polycrystal_in_km/s": null, "shear_sound_speed_of_a_polycrystal_in_km/s": null, "Debye_mean_of_the_sound_speeds_in_km/s": null, "highest_sound_speed_in_any_direction_in_km/s": null, "lowest_sound_speed_in_any_direction_in_km/s": null, "acoustic_impedance_of_a_polycrystal_in_MRayl": null, "Debye_temperature_from_the_elastic_constants_in_K": null, "least_lattice_thermal_conductivity_at_300_K_by_Cahill's_model_in_W/(m_K)": null, "lattice_thermal_conductivity_at_300_K_by_Slack's_formula_in_W/(m_K)": null}, "structure": {"cell": {"a": 5.334, "c": 20.063}, "sites": [["Fe", "18h", 0.1596, 0.8404, 0.4466], ["Sn", "6c", 0, 0, 0.1049], ["Sn", "6c", 0, 0, 0.3303]], "relaxed_in": "r²SCAN", "starting_structure": "a calculated one from the Materials Project"}, "notes_on_the_results": {"notes": ["Sound, from the elastic constants by VASP's r²SCAN: not settled. A strained cell lies 2.4 meV per atom higher than it would if its stress were linear in the strain, so the stresses give no reliable elastic constants. That can happen where a strain lets an open shell's orbitals or spins settle into another state, or where the crystal is near an instability."]}, "run_times": {"this_calculation": ["The learned potential PET-OMat, finite-difference Hessian to precondition DFT's relaxation, 5 runs (10 atoms): 13 to 15 s each on 4 vCPUs (AMD EPYC), summing to 69 s.", "VASP, r²SCAN relaxation in a fixed cell for the elastic constants, 5 runs (10 atoms, 11×11×11 k-mesh, spin-polarised): from 53 min (3 steps) to 7.8 h (12 steps) on 32 vCPUs, summing to 19 h.", "VASP, r²SCAN single point for the elastic constants (10 atoms, 11×11×11 k-mesh, spin-polarised): 46 min on 16 vCPUs (AMD EPYC).", "Together these used 613 vCPU-hours."]}}